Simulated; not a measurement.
{"formula": "Na2NbS3", "space_group": "P-1", "property": "electric field gradients and quadrupole couplings", "method": {"name": "r²SCAN", "program": "dft", "known_error": "In our tests on 74 crystals, 83 quadrupole couplings of various elements lay typically 10% from the measured ones, and within 25% four times in five, though small ones can be far off."}, "notes": ["The gradients are for atoms at rest. Vzz is the tensor's principal value of largest size. A coupling is the size of eQVzz/h, for the isotope's tabulated quadrupole moment Q (Stone, IAEA, INDC(NDS)-0833, 2021). A site's number counts its element's sites in the structure's order."], "values": {"sites": {"Na1": {"Vzz_1e21_V_per_m2": 0.52, "asymmetry": 0.18, "Vzz_axis": "at 87° to its shortest bond (to S)", "isotope": "23Na", "quadrupole_coupling_size_MHz": 1.3, "highest_NQR_line_MHz": 0.654}, "Na2": {"Vzz_1e21_V_per_m2": -1.06, "asymmetry": 0.39, "Vzz_axis": "towards a neighbouring S", "isotope": "23Na", "quadrupole_coupling_size_MHz": 2.67, "highest_NQR_line_MHz": 1.37}, "Na3": {"Vzz_1e21_V_per_m2": -0.48, "asymmetry": 0.78, "Vzz_axis": "at 49° to its shortest bond (to S)", "isotope": "23Na", "quadrupole_coupling_size_MHz": 1.21, "highest_NQR_line_MHz": 0.664}, "Nb": {"Vzz_1e21_V_per_m2": 4.51, "asymmetry": 0.59, "isotope": "93Nb", "quadrupole_coupling_size_MHz": 34.9, "highest_NQR_line_MHz": 5.65}, "S1": {"Vzz_1e21_V_per_m2": -2.72, "asymmetry": 0.49, "isotope": "33S", "quadrupole_coupling_size_MHz": 4.57, "highest_NQR_line_MHz": 2.37}, "S2": {"Vzz_1e21_V_per_m2": -3.09, "asymmetry": 0.46, "isotope": "33S", "quadrupole_coupling_size_MHz": 5.18, "highest_NQR_line_MHz": 2.68}, "S3": {"Vzz_1e21_V_per_m2": -1.56, "asymmetry": 0.13, "isotope": "33S", "quadrupole_coupling_size_MHz": 2.62, "highest_NQR_line_MHz": 1.31}}}, "structure": {"cell": {"a": 6.395, "b": 6.408, "c": 6.984, "alpha": 82.4, "beta": 71.13, "gamma": 61.32}, "sites": [["Na", "1a", 0, 0, 0], ["Na", "1f", 0.5, 0, 0.5], ["Na", "2i", 0.1353, 0.6952, 0.5029], ["Nb", "2i", 0.3589, 0.3631, 0.002], ["S", "2i", 0.0612, 0.3722, 0.7903], ["S", "2i", 0.3025, 0.9903, 0.2084], ["S", "2i", 0.4359, 0.6427, 0.7598]], "relaxed_in": "r²SCAN", "starting_structure": "a calculated one from the Alexandria database"}, "ground_state": {"method": "r²SCAN", "program": "dft", "energy_above_hull_meV_per_atom": 40, "magnetic_order": "none"}, "notes_on_the_results": {"notes": ["The remaining notes are on the crystal's structure and ground state.", "At its size, the gap in r²SCAN is typically 20 to 40% too narrow, by our tests, and can be under half the real one."]}, "run_times": {"this_property": ["r²SCAN single point with electric field gradients (12 atoms, 180 k-points): 6 s on 16 vCPUs (AMD EPYC)."]}}